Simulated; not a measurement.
{"formula": "Ba2Pt2Sb", "space_group": "C2/c", "property": "relaxed structure and formation energy", "method": {"name": "r²SCAN+rVV10", "program": "our DFT code"}, "notes": ["A learned potential took the relaxation's first steps, and DFT finished it. No distortion of lower symmetry was looked for, except any that an order of spins or orbitals brings, so the crystal may be unstable against one.", "The values with spin–orbit coupling rest on a further run, with no atom moved. All the others leave it out. In our tests on six compounds, our DFT code and VASP differed by 0.01 eV per atom on average in the coupling's effect on the formation energy.", "The hull is built from a list of measured and predicted phases of these elements, in the same method. Most of those were relaxed by a learned potential and then loosely by DFT, which in a few left the potential's cell as it was.", "In our tests the cohesive energies of 22 transition metals missed by 0.4 eV per atom on average, and a compound carries its elements' errors in proportion.", "The states at the Fermi level are averaged over about 0.1 eV.", "The formation energy is relative to bcc Ba, fcc Pt and rhombohedral Sb.", "Our list of phases has no other structure of this formula, so none was compared."], "structure": {"cell": {"a": 10.392, "b": 6.147, "c": 8.653, "beta": 103.8}, "sites": [["Ba", "8f", 0.1465, 0.1399, 0.1486], ["Pt", "8f", 0.1376, 0.3712, 0.4895], ["Sb", "4e", 0, 0.6375, 0.25]], "relaxed_in": "r²SCAN+rVV10", "before_relaxation": {"source": "a calculated one from the Alexandria database", "space_group": "C2/c", "cell": {"a": 10.586, "b": 6.245, "c": 8.773, "beta": 103.89}, "sites": [["Ba", "8f", 0.148, 0.138, 0.1495], ["Pt", "8f", 0.1377, 0.3691, 0.4901], ["Sb", "4e", 0, 0.6308, 0.25]]}}, "values": {"formation_energy_eV_per_atom": -0.953, "energy_above_hull_meV_per_atom": 87, "cohesive_energy_eV_per_atom": 4.85, "band_gap_eV": 0.0, "states_at_fermi_level_per_eV_per_atom": 0.62, "unenhanced_sommerfeld_coefficient_mJ_per_K2_per_mol_of_atoms": 1.47, "density_g_per_cm3": 9.73, "volume_Å3_per_atom": 26.84, "magnetic_order": "none", "formation_energy_with_spin_orbit_eV_per_atom": -0.915, "band_gap_with_spin_orbit_eV": 0.0, "states_at_fermi_level_with_spin_orbit_per_eV_per_atom": 0.61, "dimensions_of_bonding": 3, "is_polar": false, "nearest_neighbours_Å": {"Pt–Pt": 2.74, "Pt–Sb": 2.76, "Ba–Pt": 3.24}, "neighbours": {"Ba": "6 Pt at 3.24 to 3.42 Å, 4 Sb at 3.57 to 3.69 Å and 5 Ba at 3.86 to 3.96 Å", "Pt": "2 Pt at 2.74 and 3.31 Å, 2 Sb at 2.76 and 2.94 Å and 6 Ba at 3.24 to 3.42 Å", "Sb": "4 Pt (2 at 2.76 and 2 at 2.94 Å) and 8 Ba at 3.57 to 3.69 Å [distorted icosahedron]"}, "lowest_mixture_of_other_formulas": [{"formula": "BaPt2", "space_group": "Fd-3m", "share_of_atoms": 0.5, "formation_energy_eV_per_atom": -0.863, "structure_is_from": "the Materials Project"}, {"formula": "Ba5Sb4", "space_group": "Cmce", "share_of_atoms": 0.3, "formation_energy_eV_per_atom": -1.316, "structure_is_from": "the Materials Project"}, {"formula": "BaPtSb", "space_group": "P-6m2", "share_of_atoms": 0.2, "formation_energy_eV_per_atom": -1.071, "structure_is_from": "the Materials Project"}], "energy_above_that_mixture_meV_per_atom": 87}, "notes_on_the_results": {"notes": ["No lower state came from starting with parallel or opposed spins."], "on_the_method": {"known_error": "On compounds with a large volume per atom in our tests, it missed measured formation enthalpies by 0.06 eV per atom and volumes by 1.7% on average. Its competing phases and elements may have used any of our builds. Put on one zero, their energies agreed within 0.13 meV per atom in nine of ten, but about one magnetic run in fifty ended in another state."}}, "run_times": {"relaxation_and_ground_state": ["The learned potential PET-MAD, first guess at the structure, which DFT may not use (10 atoms): 10 s on 4 vCPUs (AMD EPYC).", "Our DFT code, r²SCAN+rVV10 single point, 2 runs (10 atoms): 13 s (128 k-points, light settings) and 23 s (42 k-points, spin-polarised) on 4 vCPUs (AMD EPYC).", "Our DFT code, r²SCAN+rVV10 single point, 9 runs: from 9 s (10 atoms, 128 k-points, spin-polarised, light settings) to 16 s (20 atoms, 64 k-points, spin-polarised, light settings) on 16 vCPUs (AMD EPYC), summing to 1.9 min.", "Our DFT code, r²SCAN+rVV10 relaxation (10 atoms, 144 k-points, 7 steps): 17 s on 16 vCPUs (AMD EPYC).", "Our DFT code, r²SCAN+rVV10 single point with band energies (10 atoms, 192 k-points, bands at 252 k-points): 22 s on 16 vCPUs (AMD EPYC).", "Our DFT code, r²SCAN+rVV10 single point with density of states (10 atoms, 75 k-points, 600-point k-mesh for the density of states): 17 s on 16 vCPUs (AMD EPYC).", "Our DFT code, r²SCAN+rVV10+SOC single point with density of states (10 atoms, 75 k-points, 600-point k-mesh for the density of states): 42 s on 16 vCPUs (AMD EPYC).", "Together these used 60 vCPU-minutes."]}}